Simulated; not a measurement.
{"material": "amorphous SiO₂/largely crystalline HfO₂ with an oxide layer of 75% Pr and 25% Sr", "family": "dipole layers between amorphous silica and largely crystalline hafnia", "design": {"dopant": "Sr", "codopant": "Pr", "share": 75}, "added_cations_1e14_per_cm2": {"Pr": 5.44, "Sr": 1.81}, "method": "Learned potentials made this structure. NEP89 quenched the two films, and PET-MAD relaxed them, and then, with every mass set to 25 u, melted the middle of the stack at 5000 K, held it at 3200 K for 4.5 ps, cooled it to 1400 K in 9 ps and then to 100 K, and relaxed it. r²SCAN in our DFT code at 500 eV (PAW, Γ point, dipole correction) then relaxed it for up to 12 steps, towards 0.12 eV/Å. Atoms tagged 0 stayed where the potentials put them, and those tagged 2 moved as one body. The undoped stacks' and crystalline oxides' values were calculated beforehand in our DFT code, with the same PAW files. A threshold shift is the vacuum step of a blank, which is the same stack with a layer of HfO₂, less this stack's. The learned potential is poor for open 4f shells, so it melted La in place of Pr, and only the DFT relaxation tells the two apart. There Pr is trivalent, with its 4f electrons held in the core, so their levels are left out of the gap.", "check_against_measurements": "This method missed its check: for six elements, differences between mean shifts were 0.32 V off, where 0.25 was allowed and predicting no change gives 0.44. That supports a large change's direction, and not its size. The other quantities are unchecked. No measured shift was compared for Pr. Measured with Sr alone, in other stacks: the most negative of five caps of unknown dose (Kirsch et al., Applied Physics Letters, 2008), whose shifts were 0.25 to 0.6 V in size (Sivasubramani et al., VLSI Symposium 2007).", "limits": "There is no silicon channel, gate metal or fixed charge, and the layer was put at the interface by hand. The potentials have no explicit long-range electrostatics. PET-MAD's energies favour large dipoles more than r²SCAN's do, so it probably exaggerates differences between layers. The slab's free faces can set its gap. The melt's height is fixed by an assumed volume for each oxide, which the added thickness mostly repeats.", "note": "This is one small glass. Its step scatters from glass to glass by 0.6 to 1.2 V, depending on the layer, so only the mean of many is a prediction. A state's shares are as our DFT code divides it among the atoms, and another division would give other shares.", "caution": "Some of these results are doubtful; see the notes after them.", "zero_of_the_shifts": "The blank only adds HfO₂ to HfO₂, which should shift nothing, yet its vacuum step lies 0.26 ± 0.05 V from that of the stack with no layer, for an unknown cause. So the zero of these shifts is unsure by about that much, and those from the blank were mostly more negative than the measured ones.", "threshold_shift_of_all_cells_V": {"mean": -0.801, "standard_error": 0.067, "cells": 128, "mean_from_the_stack_with_no_layer": -0.536}, "r2SCAN": {"vacuum_step_hafnia_less_silica_eV": -1.637, "slab_gap_eV": 3.723, "highest_filled_state_shares": {"Si": 0.01, "O": 0.95, "Hf": 0.04, "Pr": 0.01, "Sr": 0.0}, "lowest_empty_state_shares": {"Si": 0.0, "O": 0.42, "Hf": 0.5, "Pr": 0.08, "Sr": 0.0}, "threshold_shift_V": -0.195, "largest_force_left_eV_per_angstrom": 0.116, "dopants": {"Pr": {"effective_coordination_number": 5.66, "oxygen_bond_angstrom": 2.434, "share_of_its_oxygens_on_Si": 0.56, "share_of_its_oxygens_on_Hf": 0.59}, "Sr": {"effective_coordination_number": 5.94, "oxygen_bond_angstrom": 2.567, "share_of_its_oxygens_on_Si": 0.83, "share_of_its_oxygens_on_Hf": 0.33}}, "Si_O_Si_bridges": 38, "oxygens_on_one_Si": 20, "O_O_bonds": 0}, "structure_from_the_learned_potentials": {"cell_angstrom": [10.5, 10.5, 30.0], "elements": "Si O O O O Si O Si O O O O O O O O Si O O O O Si Si O Si Si Si Si O O O O O O O O O Si O O O Si Si O O O Si O Si Si Si Si O O Si O O O O O O O Si Si O O Si Si O Si O O Hf O O O Hf O O Hf O Hf Hf Hf O O O Hf Hf Hf O O O O O O O O O O O Hf O Hf Hf O O O Hf Hf O Hf O Hf O O O O O Hf Hf O O O O O Hf O O O O Hf Hf O Hf O O O O O O O Hf Hf Pr O O O O Pr O Pr O O O Pr O Pr O O Pr Sr Sr", "tags": "1111100110011010000000000111011101111111110010011001101101101011000000012121111111212112121212121221222211211111112122222122211122122111222212221111111111111111111", "positions_angstrom": [[2.57, 10.416, 11.452], [6.708, 4.833, 11.994], [7.497, 8.118, 12.627], [2.156, 9.486, 12.68], [4.051, 10.273, 10.717], [8.188, 0.898, 7.058], [1.486, 5.811, 5.409], [3.674, 2.733, 12.049], [9.996, 7.871, 12.859], [5.612, 6.841, 7.406], [10.018, 4.666, 8.669], [8.422, 3.621, 10.354], [2.924, 3.931, 11.267], [2.063, 1.444, 8.029], [3.003, 6.459, 12.179], [3.98, 1.221, 6.081], [5.26, 0.381, 6.651], [0.76, 6.857, 7.725], [5.217, 0.581, 8.252], [10.128, 4.132, 6.162], [8.543, 2.496, 7.385], [6.962, 6.324, 8.204], [1.515, 7.2, 6.318], [6.756, 0.891, 6.246], [4.861, 9.972, 9.36], [2.123, 5.308, 11.492], [9.357, 2.287, 10.721], [9.872, 2.777, 15.835], [9.312, 0.175, 6.084], [3.792, 3.047, 13.648], [8.712, 6.273, 11.03], [6.414, 5.259, 14.441], [3.102, 7.544, 6.532], [4.448, 5.372, 16.932], [7.073, 2.697, 13.666], [2.635, 1.435, 12.073], [6.322, 9.513, 10.015], [10.322, 3.938, 13.104], [1.549, 10.356, 10.209], [10.359, 1.729, 9.521], [6.644, 5.525, 9.571], [7.255, 4.289, 13.461], [1.259, 4.335, 6.123], [4.125, 8.691, 8.667], [1.508, 5.719, 10.036], [7.865, 5.227, 7.339], [2.407, 1.551, 6.399], [8.882, 8.893, 10.558], [8.818, 7.752, 11.752], [0.943, 5.465, 8.546], [9.067, 4.085, 7.418], [7.816, 9.154, 9.373], [8.469, 3.601, 16.023], [0.387, 9.993, 7.948], [9.967, 7.101, 16.994], [9.451, 7.821, 18.382], [1.448, 0.438, 5.703], [8.573, 6.71, 16.24], [8.371, 2.712, 20.878], [7.754, 7.709, 8.637], [8.373, 1.14, 11.193], [8.077, 10.421, 8.403], [7.701, 5.027, 10.718], [5.546, 9.601, 14.851], [0.643, 8.482, 5.766], [5.111, 9.277, 6.327], [0.287, 9.986, 6.325], [4.492, 8.036, 7.21], [2.027, 2.975, 5.665], [0.948, 0.635, 8.95], [1.867, 4.512, 7.626], [4.535, 10.296, 15.909], [8.433, 9.706, 23.052], [5.055, 2.314, 11.406], [4.552, 9.699, 24.538], [3.391, 2.717, 20.938], [7.264, 1.466, 19.398], [6.876, 0.111, 14.684], [2.636, 4.649, 18.814], [2.639, 6.21, 17.054], [3.507, 0.698, 18.612], [10.255, 0.625, 20.492], [0.598, 0.945, 24.149], [3.972, 3.921, 15.459], [7.318, 0.957, 22.769], [0.287, 2.876, 17.177], [8.345, 4.546, 18.761], [5.85, 0.952, 24.163], [3.501, 9.319, 17.355], [3.19, 6.19, 23.058], [3.397, 9.588, 20.934], [1.743, 9.692, 24.577], [5.748, 5.658, 19.824], [4.552, 6.194, 24.54], [5.749, 3.236, 16.057], [1.744, 6.19, 24.577], [3.056, 7.899, 15.97], [6.997, 6.206, 24.591], [1.747, 2.691, 24.576], [6.866, 1.316, 17.548], [4.602, 4.45, 22.575], [0.6, 7.943, 24.154], [4.598, 0.947, 22.577], [0.599, 4.442, 24.153], [1.879, 1.643, 17.747], [9.262, 1.302, 15.536], [4.555, 2.702, 24.532], [6.195, 8.17, 15.204], [7.231, 1.904, 15.7], [9.535, 7.887, 20.346], [2.461, 5.374, 15.248], [4.218, 0.907, 20.429], [2.923, 2.543, 16.334], [4.079, 4.502, 20.167], [9.845, 0.957, 22.565], [1.779, 10.486, 16.794], [9.85, 7.951, 22.57], [4.602, 7.942, 22.58], [9.802, 9.706, 24.523], [5.849, 4.452, 24.165], [8.435, 6.206, 23.058], [2.398, 7.837, 18.461], [7.32, 7.954, 22.772], [6.998, 2.703, 24.585], [6.995, 9.703, 24.582], [8.554, 9.576, 20.964], [7.334, 4.506, 20.386], [6.021, 0.142, 20.194], [2.071, 0.942, 22.761], [9.804, 6.2, 24.531], [5.829, 3.049, 19.902], [8.433, 2.706, 23.054], [3.188, 9.693, 23.06], [9.081, 0.79, 19.018], [2.134, 7.872, 20.369], [3.369, 6.313, 20.942], [9.847, 4.454, 22.569], [2.076, 7.941, 22.768], [7.32, 4.459, 22.774], [2.072, 4.442, 22.763], [0.645, 9.327, 20.382], [9.806, 2.702, 24.525], [5.851, 7.95, 24.167], [3.188, 2.694, 23.055], [1.614, 7.429, 13.904], [4.978, 8.54, 18.468], [4.871, 9.63, 13.39], [10.316, 2.812, 11.946], [8.223, 6.363, 20.923], [6.829, 5.298, 16.817], [0.147, 8.015, 15.822], [6.42, 0.732, 12.181], [0.512, 5.903, 17.41], [0.266, 3.276, 14.531], [0.888, 5.086, 12.61], [5.812, 8.107, 20.367], [0.606, 6.598, 20.398], [8.518, 8.621, 14.765], [1.014, 1.923, 19.657], [8.873, 4.625, 13.347], [0.222, 4.36, 19.235], [2.63, 0.749, 14.506], [5.378, 7.043, 12.979]]}, "structure_after_r2SCAN": {"cell_angstrom": [10.5, 10.5, 30.0], "elements": "Si O O O O Si O Si O O O O O O O O Si O O O O Si Si O Si Si Si Si O O O O O O O O O Si O O O Si Si O O O Si O Si Si Si Si O O Si O O O O O O O Si Si O O Si Si O Si O O Hf O O O Hf O O Hf O Hf Hf Hf O O O Hf Hf Hf O O O O O O O O O O O Hf O Hf Hf O O O Hf Hf O Hf O Hf O O O O O Hf Hf O O O O O Hf O O O O Hf Hf O Hf O O O O O O O Hf Hf Pr O O O O Pr O Pr O O O Pr O Pr O O Pr Sr Sr", "tags": "1111100110011010000000000111011101111111110010011001101101101011000000012121111111212112121212121221222211211111112122222122211122122111222212221111111111111111111", "positions_angstrom": [[2.599, 10.48, 11.439], [6.743, 4.84, 11.974], [7.559, 7.987, 12.573], [2.227, 9.582, 12.706], [4.064, 10.303, 10.705], [8.188, 0.898, 7.058], [1.486, 5.811, 5.409], [3.76, 2.787, 11.964], [10.069, 7.867, 12.774], [5.612, 6.841, 7.406], [10.018, 4.666, 8.669], [8.395, 3.569, 10.319], [2.965, 4.001, 11.262], [2.063, 1.444, 8.029], [3.033, 6.535, 12.116], [3.98, 1.221, 6.081], [5.26, 0.381, 6.651], [0.76, 6.857, 7.725], [5.217, 0.581, 8.252], [10.128, 4.132, 6.162], [8.543, 2.496, 7.385], [6.962, 6.324, 8.204], [1.515, 7.2, 6.318], [6.756, 0.891, 6.246], [4.861, 9.972, 9.36], [2.144, 5.367, 11.474], [9.387, 2.283, 10.719], [9.999, 2.818, 15.798], [9.312, 0.175, 6.084], [3.977, 3.064, 13.564], [8.794, 6.209, 10.966], [6.312, 5.15, 14.422], [3.102, 7.544, 6.532], [4.647, 5.466, 16.872], [7.111, 2.674, 13.629], [2.685, 1.514, 12.012], [6.331, 9.52, 10.021], [10.347, 4.009, 13.076], [1.556, 10.368, 10.217], [10.374, 1.744, 9.502], [6.652, 5.521, 9.568], [7.262, 4.272, 13.428], [1.259, 4.335, 6.123], [4.125, 8.691, 8.667], [1.512, 5.745, 10.022], [7.865, 5.227, 7.339], [2.407, 1.551, 6.399], [8.918, 8.865, 10.522], [8.881, 7.692, 11.682], [0.943, 5.465, 8.546], [9.067, 4.085, 7.418], [7.823, 9.152, 9.371], [8.576, 3.606, 15.998], [0.387, 9.993, 7.948], [10.105, 7.174, 16.866], [9.613, 7.898, 18.262], [1.448, 0.438, 5.703], [8.703, 6.733, 16.149], [8.608, 2.834, 20.775], [7.754, 7.709, 8.637], [8.485, 1.091, 11.233], [8.077, 10.421, 8.403], [7.727, 5.002, 10.685], [5.692, 9.626, 14.74], [0.643, 8.482, 5.766], [5.111, 9.277, 6.327], [0.287, 9.986, 6.325], [4.492, 8.036, 7.21], [2.027, 2.975, 5.665], [0.948, 0.635, 8.95], [1.867, 4.512, 7.626], [4.703, 10.382, 15.779], [8.663, 9.829, 22.93], [5.106, 2.363, 11.257], [4.782, 9.822, 24.416], [3.654, 2.837, 20.816], [7.469, 1.503, 19.308], [7.051, 0.101, 14.578], [2.818, 4.734, 18.718], [2.845, 6.313, 16.893], [3.725, 0.808, 18.503], [10.488, 0.759, 20.366], [0.829, 1.067, 24.027], [4.278, 4.041, 15.328], [7.548, 1.08, 22.647], [0.451, 2.969, 17.111], [8.567, 4.677, 18.662], [6.08, 1.075, 24.04], [3.675, 9.44, 17.25], [3.42, 6.313, 22.936], [3.606, 9.69, 20.816], [1.974, 9.815, 24.454], [5.989, 5.748, 19.627], [4.783, 6.316, 24.418], [5.928, 3.211, 16.123], [1.975, 6.312, 24.454], [3.172, 8.032, 15.84], [7.228, 6.328, 24.468], [1.978, 2.814, 24.454], [7.036, 1.212, 17.49], [4.833, 4.572, 22.452], [0.831, 8.065, 24.031], [4.829, 1.07, 22.455], [0.83, 4.565, 24.03], [2.129, 1.824, 17.656], [9.408, 1.337, 15.504], [4.786, 2.824, 24.409], [6.286, 8.183, 15.127], [7.371, 1.878, 15.663], [9.741, 8.004, 20.213], [2.748, 5.494, 15.085], [4.44, 1.0, 20.31], [3.133, 2.724, 16.23], [4.298, 4.615, 20.009], [10.076, 1.079, 22.443], [1.966, 10.668, 16.721], [10.08, 8.074, 22.447], [4.833, 8.065, 22.458], [10.033, 9.828, 24.401], [6.079, 4.575, 24.042], [8.666, 6.328, 22.936], [2.599, 7.93, 18.342], [7.551, 8.076, 22.65], [7.229, 2.826, 24.462], [7.225, 9.826, 24.459], [8.776, 9.704, 20.837], [7.56, 4.602, 20.278], [6.227, 0.19, 20.124], [2.302, 1.065, 22.639], [10.034, 6.323, 24.409], [6.094, 3.129, 19.748], [8.664, 2.829, 22.931], [3.419, 9.816, 22.937], [9.325, 0.954, 18.9], [2.331, 7.982, 20.236], [3.626, 6.439, 20.804], [10.077, 4.577, 22.446], [2.306, 8.063, 22.646], [7.55, 4.582, 22.652], [2.302, 4.564, 22.641], [0.856, 9.44, 20.237], [10.036, 2.825, 24.403], [6.082, 8.072, 24.045], [3.418, 2.816, 22.932], [1.695, 7.529, 13.813], [5.146, 8.671, 18.327], [5.027, 9.663, 13.277], [10.34, 2.898, 11.904], [8.416, 6.489, 20.806], [7.019, 5.278, 16.816], [0.222, 8.124, 15.697], [6.46, 0.804, 12.126], [0.704, 6.015, 17.259], [0.348, 3.345, 14.48], [0.911, 5.169, 12.598], [5.968, 8.162, 20.263], [0.805, 6.702, 20.276], [8.6, 8.612, 14.629], [1.237, 2.09, 19.585], [8.875, 4.651, 13.365], [0.433, 4.466, 19.103], [2.752, 0.898, 14.453], [5.392, 7.05, 12.946]]}, "notes_on_the_results": {"known_limit": "Where our DFT code holds a lanthanide's 4f shell in the core, it uses pslibrary's PAW files with an added f projector. That projector was set by agreement with VASP, so a repeat in VASP isn't wholly independent. "}, "run_times": ["melt and quench of 2 cells with the learned potential PET-MAD, 64 runs (163 atoms): 2,326 to 5,967 s each on 4 vCPUs (AMD EPYC, Intel Xeon).", "r²SCAN relaxation in our DFT code, 128 runs (163 atoms): 181 to 1,067 s each on 16 vCPUs (AMD EPYC, Intel Xeon).", "HSE06 single point in our DFT code, 4 runs (163 atoms): 485 to 1,467 s each on 16 vCPUs (AMD EPYC, Intel Xeon)."]}